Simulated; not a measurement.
{"material": "amorphous B₀.₉Ga₀.₁O₁.₅ on GaN", "family": "amorphous insulators on GaN and silicon carbide", "design": {"channel": "GaN", "host": "B", "guest": "Ga", "share": 0.1, "nitrogen": 0}, "what": "one periodic stack of amorphous B₀.₉Ga₀.₁O₁.₅ and GaN(0001), with two interfaces", "formula": "Ga125B49H18N120O90", "method": "Quenched from the melt with the learned potential PET-MAD, and partly relaxed in r²SCAN with the channel's inner planes held. The barriers use this stack's line-up, HSE06 edges for the channel, and dielectric-dependent PBE0 edges for the vibrating glass. The channel is two mirrored halves, whose backs are capped with hydrogen and face each other across a gap.", "check_against_measurements": {"summary": "Barriers for holes were compared with 18 photoemission values from three groups, mostly of simple oxides on GaN. A change of insulator within one group's values was 0.63 eV off, against 1.03 eV for predicting no change, but among the metal oxides alone it was hardly better than predicting no change. Barriers for electrons failed the same check (1.6 eV off, no better than no change), and oxynitrides, the interface's own dipole and the other properties are unchecked.", "properties": {"barrier for holes": {"bar": "missed, with an error in a change of 0.63 eV, where 0.5 was allowed and predicting no change gives 1.03", "least_change_taken_as_resolved": "0.65 eV"}}, "failed": {"barrier for electrons": "an error in a change of 1.63 eV, against a bar of 0.50 and 1.60 for predicting no change"}}, "known_limit": "Against 12 measured cases on GaN and SiC, ten of this method's conduction edges were within about 0.8 eV, as often high as low. MgO's was about 3 eV too low, and that of an oxide of Al and Ti 1.5 eV too high. So a change in the barrier for electrons between insulators was no better than predicting none.", "caveats": ["By our own rule, a cell is partly crystallised if its cations' strongest Bragg peak is over half a perfect crystal's. Glassy ones have 0.15 to 0.4 of it, and some lie between.", "The hybrid's gaps of these glasses can miss those of real films by about 2 eV either way. Silica's is 9.9 eV against a measured 8.9 (Afanas'ev and Stesmans, 2000), and MgO's barriers on GaN are 2.3 eV for holes and 0.1 for electrons, against a measured 1.2 and 2.8 (Supardan and colleagues, 2019)."], "quench_ps": 13.8, "partly_crystallised": false, "strongest_bragg_peak_of_the_cations": 0.196, "barriers_ev": {"electrons": 5.669, "holes": 0.638}, "r2scan_gap_at_one_k_point_ev": 0.074, "largest_force_left_ev_angstrom": 0.916, "structure_from_learned_potential": {"lattice_angstrom": [[9.567, 5.524, 0.0], [-9.567, 5.524, 0.0], [0.0, 0.0, 50.271]], "sites_fractional": [["Ga", 0.0007, 0.4956, 0.5593], ["Ga", 0.1671, 0.8328, 0.5508], ["Ga", 0.0029, 0.0022, 0.5574], ["Ga", 0.1632, 0.3312, 0.5588], ["Ga", 0.3317, 0.673, 0.5594], ["Ga", 0.3327, 0.1661, 0.5568], ["Ga", 0.5038, 0.505, 0.5572], ["Ga", 0.6594, 0.8275, 0.5575], ["Ga", 0.5016, 0.9976, 0.5577], ["Ga", 0.6629, 0.333, 0.5579], ["Ga", 0.8356, 0.676, 0.5582], ["Ga", 0.8289, 0.1724, 0.5579], ["N", 0.1607, 0.6628, 0.5442], ["N", 0.3352, 0.9997, 0.545], ["N", 0.167, 0.1686, 0.545], ["N", 0.3309, 0.5023, 0.5475], ["N", 0.4962, 0.8313, 0.5444], ["N", 0.4986, 0.3345, 0.5452], ["N", 0.6703, 0.6686, 0.5435], ["N", 0.8311, 0.0016, 0.5477], ["N", 0.662, 0.1674, 0.5443], ["N", 0.8347, 0.5031, 0.5483], ["N", 0.0029, 0.8373, 0.5437], ["N", 0.0002, 0.3331, 0.5451], ["Ga", 0.1661, 0.6643, 0.5055], ["Ga", 0.3356, 0.0014, 0.5055], ["Ga", 0.1666, 0.1673, 0.5062], ["Ga", 0.3329, 0.5005, 0.5073], ["Ga", 0.4993, 0.8327, 0.5062], ["Ga", 0.5005, 0.334, 0.5063], ["Ga", 0.6672, 0.667, 0.5057], ["Ga", 0.8324, 0.0002, 0.5072], ["Ga", 0.6661, 0.1667, 0.5061], ["Ga", 0.8339, 0.5006, 0.5074], ["Ga", 0.9988, 0.8336, 0.5051], ["Ga", 0.0002, 0.3333, 0.5064], ["N", 0.0, 0.5, 0.4937], ["N", 0.1667, 0.8333, 0.4937], ["N", 0.0, 0.0, 0.4937], ["N", 0.1667, 0.3333, 0.4937], ["N", 0.3333, 0.6667, 0.4937], ["N", 0.3333, 0.1667, 0.4937], ["N", 0.5, 0.5, 0.4937], ["N", 0.6667, 0.8333, 0.4937], ["N", 0.5, 0.0, 0.4937], ["N", 0.6667, 0.3333, 0.4937], ["N", 0.8333, 0.6667, 0.4937], ["N", 0.8333, 0.1667, 0.4937], ["Ga", 0.0, 0.5, 0.4548], ["Ga", 0.1667, 0.8333, 0.4548], ["Ga", 0.0, 0.0, 0.4548], ["Ga", 0.1667, 0.3333, 0.4548], ["Ga", 0.3333, 0.6667, 0.4548], ["Ga", 0.3333, 0.1667, 0.4548], ["Ga", 0.5, 0.5, 0.4548], ["Ga", 0.6667, 0.8333, 0.4548], ["Ga", 0.5, 0.0, 0.4548], ["Ga", 0.6667, 0.3333, 0.4548], ["Ga", 0.8333, 0.6667, 0.4548], ["Ga", 0.8333, 0.1667, 0.4548], ["N", 0.1667, 0.6667, 0.4421], ["N", 0.3333, 1.0, 0.4421], ["N", 0.1667, 0.1667, 0.4421], ["N", 0.3333, 0.5, 0.4421], ["N", 0.5, 0.8333, 0.4421], ["N", 0.5, 0.3333, 0.4421], ["N", 0.6667, 0.6667, 0.4421], ["N", 0.8333, 1.0, 0.4421], ["N", 0.6667, 0.1667, 0.4421], ["N", 0.8333, 0.5, 0.4421], ["N", 0.0, 0.8333, 0.4421], ["N", 1.0, 0.3333, 0.4421], ["Ga", 0.1667, 0.6667, 0.4031], ["Ga", 0.3333, 1.0, 0.4031], ["Ga", 0.1667, 0.1667, 0.4031], ["Ga", 0.3333, 0.5, 0.4031], ["Ga", 0.5, 0.8333, 0.4031], ["Ga", 0.5, 0.3333, 0.4031], ["Ga", 0.6667, 0.6667, 0.4031], ["Ga", 0.8333, 1.0, 0.4031], ["Ga", 0.6667, 0.1667, 0.4031], ["Ga", 0.8333, 0.5, 0.4031], ["Ga", 0.0, 0.8333, 0.4031], ["Ga", 1.0, 0.3333, 0.4031], ["N", 0.0, 0.5, 0.3904], ["N", 0.1667, 0.8333, 0.3904], ["N", 0.0, 0.0, 0.3904], ["N", 0.1667, 0.3333, 0.3904], ["N", 0.3333, 0.6667, 0.3904], ["N", 0.3333, 0.1667, 0.3904], ["N", 0.5, 0.5, 0.3904], ["N", 0.6667, 0.8333, 0.3904], ["N", 0.5, 0.0, 0.3904], ["N", 0.6667, 0.3333, 0.3904], ["N", 0.8333, 0.6667, 0.3904], ["N", 0.8333, 0.1667, 0.3904], ["Ga", 0.0, 0.5, 0.3515], ["Ga", 0.1667, 0.8333, 0.3515], ["Ga", 0.0, 0.0, 0.3515], ["Ga", 0.1667, 0.3333, 0.3515], ["Ga", 0.3333, 0.6667, 0.3515], ["Ga", 0.3333, 0.1667, 0.3515], ["Ga", 0.5, 0.5, 0.3515], ["Ga", 0.6667, 0.8333, 0.3515], ["Ga", 0.5, 0.0, 0.3515], ["Ga", 0.6667, 0.3333, 0.3515], ["Ga", 0.8333, 0.6667, 0.3515], ["Ga", 0.8333, 0.1667, 0.3515], ["N", 0.1667, 0.6667, 0.3387], ["N", 0.3333, 1.0, 0.3387], ["N", 0.1667, 0.1667, 0.3387], ["N", 0.3333, 0.5, 0.3387], ["N", 0.5, 0.8333, 0.3387], ["N", 0.5, 0.3333, 0.3387], ["N", 0.6667, 0.6667, 0.3387], ["N", 0.8333, 1.0, 0.3387], ["N", 0.6667, 0.1667, 0.3387], ["N", 0.8333, 0.5, 0.3387], ["N", 0.0, 0.8333, 0.3387], ["N", 1.0, 0.3333, 0.3387], ["H", 0.3333, 1.0, 0.3185], ["H", 0.1667, 0.1667, 0.3185], ["H", 0.3333, 0.5, 0.3185], ["H", 0.5, 0.8333, 0.3185], ["H", 0.6667, 0.6667, 0.3185], ["H", 0.6667, 0.1667, 0.3185], ["H", 0.8333, 0.5, 0.3185], ["H", 0.0, 0.8333, 0.3185], ["H", 1.0, 0.3333, 0.3185], ["Ga", 0.9946, 0.4946, 0.0009], ["Ga", 0.1588, 0.8304, 0.0009], ["Ga", 0.9975, 0.0004, 0.0077], ["Ga", 0.1658, 0.3343, 0.9998], ["Ga", 0.3331, 0.6651, 0.0004], ["Ga", 0.3335, 0.1639, 0.9995], ["Ga", 0.4937, 0.4957, 0.0], ["Ga", 0.662, 0.8274, 0.0012], ["Ga", 0.4974, 0.9962, 0.9992], ["Ga", 0.6654, 0.332, 0.0007], ["Ga", 0.8281, 0.6682, 0.0028], ["Ga", 0.8302, 0.1607, 0.0005], ["N", 0.1616, 0.6633, 0.0118], ["N", 0.3279, 0.996, 0.0118], ["N", 0.1673, 0.1659, 0.013], ["N", 0.3302, 0.4992, 0.0137], ["N", 0.4994, 0.833, 0.013], ["N", 0.4979, 0.3289, 0.0127], ["N", 0.6593, 0.6589, 0.0136], ["N", 0.8287, 0.995, 0.0143], ["N", 0.6646, 0.1635, 0.0125], ["N", 0.8329, 0.5026, 0.0129], ["N", 0.9958, 0.8325, 0.0148], ["N", 0.9977, 0.3303, 0.0123], ["Ga", 0.1665, 0.6659, 0.0515], ["Ga", 0.3333, 0.0001, 0.0514], ["Ga", 0.169, 0.1687, 0.0524], ["Ga", 0.3335, 0.5004, 0.0519], ["Ga", 0.4998, 0.8336, 0.0517], ["Ga", 0.5001, 0.3331, 0.0516], ["Ga", 0.6649, 0.6651, 0.0523], ["Ga", 0.8311, 0.9994, 0.053], ["Ga", 0.6661, 0.1658, 0.0514], ["Ga", 0.8333, 0.4999, 0.0521], ["Ga", 0.9999, 0.8322, 0.0534], ["Ga", 0.0002, 0.3328, 0.0516], ["N", 0.0, 0.5, 0.0644], ["N", 0.1667, 0.8333, 0.0644], ["N", 0.0, 0.0, 0.0644], ["N", 0.1667, 0.3333, 0.0644], ["N", 0.3333, 0.6667, 0.0644], ["N", 0.3333, 0.1667, 0.0644], ["N", 0.5, 0.5, 0.0644], ["N", 0.6667, 0.8333, 0.0644], ["N", 0.5, 0.0, 0.0644], ["N", 0.6667, 0.3333, 0.0644], ["N", 0.8333, 0.6667, 0.0644], ["N", 0.8333, 0.1667, 0.0644], ["Ga", 0.0, 0.5, 0.1033], ["Ga", 0.1667, 0.8333, 0.1033], ["Ga", 0.0, 0.0, 0.1033], ["Ga", 0.1667, 0.3333, 0.1033], ["Ga", 0.3333, 0.6667, 0.1033], ["Ga", 0.3333, 0.1667, 0.1033], ["Ga", 0.5, 0.5, 0.1033], ["Ga", 0.6667, 0.8333, 0.1033], ["Ga", 0.5, 0.0, 0.1033], ["Ga", 0.6667, 0.3333, 0.1033], ["Ga", 0.8333, 0.6667, 0.1033], ["Ga", 0.8333, 0.1667, 0.1033], ["N", 0.1667, 0.6667, 0.1161], ["N", 0.3333, 1.0, 0.1161], ["N", 0.1667, 0.1667, 0.1161], ["N", 0.3333, 0.5, 0.1161], ["N", 0.5, 0.8333, 0.1161], ["N", 0.5, 0.3333, 0.1161], ["N", 0.6667, 0.6667, 0.1161], ["N", 0.8333, 1.0, 0.1161], ["N", 0.6667, 0.1667, 0.1161], ["N", 0.8333, 0.5, 0.1161], ["N", 0.0, 0.8333, 0.1161], ["N", 1.0, 0.3333, 0.1161], ["Ga", 0.1667, 0.6667, 0.155], ["Ga", 0.3333, 1.0, 0.155], ["Ga", 0.1667, 0.1667, 0.155], ["Ga", 0.3333, 0.5, 0.155], ["Ga", 0.5, 0.8333, 0.155], ["Ga", 0.5, 0.3333, 0.155], ["Ga", 0.6667, 0.6667, 0.155], ["Ga", 0.8333, 1.0, 0.155], ["Ga", 0.6667, 0.1667, 0.155], ["Ga", 0.8333, 0.5, 0.155], ["Ga", 0.0, 0.8333, 0.155], ["Ga", 1.0, 0.3333, 0.155], ["N", 0.0, 0.5, 0.1677], ["N", 0.1667, 0.8333, 0.1677], ["N", 0.0, 0.0, 0.1677], ["N", 0.1667, 0.3333, 0.1677], ["N", 0.3333, 0.6667, 0.1677], ["N", 0.3333, 0.1667, 0.1677], ["N", 0.5, 0.5, 0.1677], ["N", 0.6667, 0.8333, 0.1677], ["N", 0.5, 0.0, 0.1677], ["N", 0.6667, 0.3333, 0.1677], ["N", 0.8333, 0.6667, 0.1677], ["N", 0.8333, 0.1667, 0.1677], ["Ga", 0.0, 0.5, 0.2067], ["Ga", 0.1667, 0.8333, 0.2067], ["Ga", 0.0, 0.0, 0.2067], ["Ga", 0.1667, 0.3333, 0.2067], ["Ga", 0.3333, 0.6667, 0.2067], ["Ga", 0.3333, 0.1667, 0.2067], ["Ga", 0.5, 0.5, 0.2067], ["Ga", 0.6667, 0.8333, 0.2067], ["Ga", 0.5, 0.0, 0.2067], ["Ga", 0.6667, 0.3333, 0.2067], ["Ga", 0.8333, 0.6667, 0.2067], ["Ga", 0.8333, 0.1667, 0.2067], ["N", 0.1667, 0.6667, 0.2194], ["N", 0.3333, 1.0, 0.2194], ["N", 0.1667, 0.1667, 0.2194], ["N", 0.3333, 0.5, 0.2194], ["N", 0.5, 0.8333, 0.2194], ["N", 0.5, 0.3333, 0.2194], ["N", 0.6667, 0.6667, 0.2194], ["N", 0.8333, 1.0, 0.2194], ["N", 0.6667, 0.1667, 0.2194], ["N", 0.8333, 0.5, 0.2194], ["N", 0.0, 0.8333, 0.2194], ["N", 1.0, 0.3333, 0.2194], ["H", 0.3333, 1.0, 0.2397], ["H", 0.1667, 0.1667, 0.2397], ["H", 0.3333, 0.5, 0.2397], ["H", 0.5, 0.8333, 0.2397], ["H", 0.6667, 0.6667, 0.2397], ["H", 0.6667, 0.1667, 0.2397], ["H", 0.8333, 0.5, 0.2397], ["H", 0.0, 0.8333, 0.2397], ["H", 1.0, 0.3333, 0.2397], ["O", 0.1052, 0.8138, 0.9656], ["B", 0.7241, 0.0625, 0.7614], ["B", 0.4952, 0.9142, 0.7365], ["B", 0.6046, 0.6587, 0.6027], ["O", 0.4343, 0.2756, 0.8349], ["O", 0.3876, 0.1125, 0.6441], ["O", 0.2641, 0.0268, 0.8344], ["B", 0.9009, 0.3324, 0.7669], ["B", 0.447, 0.4104, 0.6468], ["O", 0.0389, 0.5137, 0.6881], ["O", 0.2274, 0.4671, 0.6867], ["O", 0.9167, 0.7495, 0.8409], ["O", 0.4173, 0.3561, 0.7729], ["O", 0.8742, 0.7766, 0.7094], ["B", 0.97, 0.7585, 0.724], ["B", 0.3138, 0.1389, 0.9355], ["B", 0.4889, 0.6903, 0.7472], ["O", 0.8517, 0.1274, 0.9661], ["O", 0.3491, 0.6827, 0.9649], ["B", 0.7369, 0.4913, 0.8198], ["B", 0.3285, 0.3383, 0.9615], ["O", 0.3399, 0.8297, 0.9314], ["B", 0.7439, 0.8042, 0.6427], ["O", 0.1079, 0.1385, 0.6456], ["O", 0.775, 0.1076, 0.6711], ["O", 0.7924, 0.0506, 0.9214], ["O", 0.6318, 0.5652, 0.7664], ["O", 0.8155, 0.9195, 0.8877], ["B", 0.5399, 0.0152, 0.6189], ["B", 0.2947, 0.2409, 0.7648], ["O", 0.1927, 0.1972, 0.8287], ["B", 0.8559, 0.9364, 0.7582], ["Ga", 0.4757, 0.243, 0.6186], ["B", 0.7909, 0.723, 0.8296], ["O", 0.9591, 0.6352, 0.9358], ["B", 0.9805, 0.7353, 0.954], ["B", 0.2864, 0.4793, 0.6623], ["O", 0.993, 0.2835, 0.6865], ["O", 0.4517, 0.9365, 0.6388], ["O", 0.7685, 0.7329, 0.6673], ["O", 0.4552, 0.4523, 0.9647], ["O", 0.8238, 0.2477, 0.5909], ["O", 0.6872, 0.8871, 0.6502], ["O", 0.4159, 0.5618, 0.7593], ["B", 0.7114, 0.2307, 0.6045], ["O", 0.4359, 0.9402, 0.7149], ["O", 0.0131, 0.4041, 0.7841], ["B", 0.7879, 0.8031, 0.9538], ["O", 0.0571, 0.712, 0.6684], ["O", 0.8625, 0.7461, 0.5922], ["O", 0.8797, 0.4062, 0.747], ["B", 0.1227, 0.1089, 0.6694], ["B", 0.9703, 0.6682, 0.8323], ["B", 0.8966, 0.229, 0.6662], ["B", 0.7558, 0.9769, 0.6705], ["O", 0.1246, 0.2843, 0.5953], ["O", 0.0512, 0.6199, 0.7664], ["B", 0.8165, 0.1436, 0.9411], ["O", 0.7811, 0.8386, 0.8245], ["O", 0.8156, 0.1941, 0.77], ["B", 0.4869, 0.4919, 0.7658], ["O", 0.6929, 0.5878, 0.8237], ["B", 0.904, 0.9664, 0.8266], ["O", 0.6214, 0.7306, 0.738], ["B", 0.2884, 0.7055, 0.9441], ["O", 0.7003, 0.3457, 0.965], ["O", 0.4851, 0.0049, 0.9637], ["O", 0.2019, 0.326, 0.9647], ["O", 0.0316, 0.9933, 0.5943], ["O", 0.1317, 0.7036, 0.6253], ["O", 0.2817, 0.1879, 0.7402], ["B", 0.0208, 0.6618, 0.6428], ["O", 0.638, 0.3, 0.5959], ["O", 0.4383, 0.7788, 0.7454], ["O", 0.6038, 0.0299, 0.7479], ["O", 0.6525, 0.6717, 0.6288], ["O", 0.6839, 0.8058, 0.9662], ["O", 0.3216, 0.8709, 0.8117], ["B", 0.9525, 0.5495, 0.7473], ["O", 0.9513, 0.0327, 0.8502], ["O", 0.6114, 0.7733, 0.5918], ["O", 0.5219, 0.9861, 0.5928], ["O", 0.8477, 0.8667, 0.931], ["B", 0.9211, 0.8693, 0.6057], ["O", 0.0637, 0.51, 0.5958], ["O", 0.3636, 0.3256, 0.6272], ["O", 0.6539, 0.3547, 0.8143], ["B", 0.0302, 0.5658, 0.9425], ["O", 0.9841, 0.0309, 0.805], ["Ga", 0.7335, 0.5747, 0.6467], ["O", 0.323, 0.9416, 0.6762], ["B", 0.3959, 0.9599, 0.9429], ["O", 0.1292, 0.0785, 0.6927], ["B", 0.2935, 0.1682, 0.8419], ["B", 0.1239, 0.1378, 0.8061], ["B", 0.1125, 0.6569, 0.6859], ["B", 0.0872, 0.4229, 0.6875], ["O", 0.8044, 0.2593, 0.9345], ["B", 0.5191, 0.2496, 0.8198], ["B", 0.6976, 0.6968, 0.7555], ["O", 0.0942, 0.8654, 0.731], ["Ga", 0.1863, 0.1712, 0.6117], ["B", 0.167, 0.6468, 0.6048], ["O", 0.7513, 0.9585, 0.7676], ["O", 0.3306, 0.2031, 0.9616], ["O", 0.2575, 0.1843, 0.9175], ["O", 0.416, 0.4861, 0.6634], ["O", 0.1572, 0.596, 0.9356], ["O", 0.2826, 0.1764, 0.871], ["O", 0.3513, 0.0429, 0.9311], ["B", 0.3904, 0.9984, 0.6531], ["O", 0.8286, 0.7979, 0.7626], ["O", 0.9239, 0.6194, 0.7285], ["B", 0.9435, 0.0016, 0.876], ["O", 0.1846, 0.1728, 0.7818], ["Ga", 0.0676, 0.3752, 0.6199], ["O", 0.9224, 0.291, 0.6419], ["O", 0.8783, 0.8823, 0.6299], ["O", 0.5733, 0.4076, 0.6483], ["O", 0.8802, 0.5387, 0.8218], ["O", 0.2268, 0.4843, 0.6391], ["O", 0.9638, 0.0335, 0.7444], ["B", 0.2, 0.1379, 0.8915], ["B", 0.2085, 0.7423, 0.8155], ["O", 0.1896, 0.6255, 0.8021], ["O", 0.5507, 0.5279, 0.5924], ["B", 0.3529, 0.0049, 0.8195], ["Ga", 0.1173, 0.0407, 0.7304], ["O", 0.2909, 0.7141, 0.5927], ["O", 0.4805, 0.1152, 0.8114], ["O", 0.8869, 0.5797, 0.6348], ["O", 0.3223, 0.1505, 0.5931], ["B", 0.8212, 0.8161, 0.6901], ["B", 0.3299, 0.8705, 0.6975], ["B", 0.8174, 0.9469, 0.914], ["O", 0.9532, 0.4556, 0.9616], ["B", 0.0851, 0.5477, 0.7846], ["O", 0.0558, 0.0574, 0.8929], ["O", 0.8566, 0.7307, 0.9651], ["O", 0.1098, 0.7226, 0.8344], ["B", 0.8086, 0.3485, 0.9533], ["O", 0.8147, 0.9362, 0.6905], ["O", 0.229, 0.7323, 0.7008], ["O", 0.6495, 0.1475, 0.6261]]}, "structure_after_r2scan": {"lattice_angstrom": [[9.567, 5.524, 0.0], [-9.567, 5.524, 0.0], [0.0, 0.0, 50.271]], "sites_fractional": [["Ga", 0.0008, 0.4931, 0.5592], ["Ga", 0.1753, 0.8277, 0.5558], ["Ga", 0.0069, 0.0017, 0.5579], ["Ga", 0.166, 0.3321, 0.5592], ["Ga", 0.3263, 0.6762, 0.558], ["Ga", 0.334, 0.1662, 0.5573], ["Ga", 0.5069, 0.5077, 0.5584], ["Ga", 0.6619, 0.8284, 0.5586], ["Ga", 0.5037, 0.9979, 0.5584], ["Ga", 0.6637, 0.333, 0.5584], ["Ga", 0.8409, 0.6771, 0.5586], ["Ga", 0.83, 0.1723, 0.5585], ["N", 0.1567, 0.655, 0.5423], ["N", 0.3387, 0.0011, 0.5456], ["N", 0.1691, 0.1697, 0.545], ["N", 0.3334, 0.5062, 0.5481], ["N", 0.4981, 0.8307, 0.5447], ["N", 0.4999, 0.3362, 0.5456], ["N", 0.674, 0.6701, 0.544], ["N", 0.834, 0.0019, 0.5479], ["N", 0.6636, 0.1679, 0.5443], ["N", 0.835, 0.5021, 0.5482], ["N", 0.0112, 0.8379, 0.5446], ["N", 0.002, 0.3317, 0.5452], ["Ga", 0.1651, 0.6647, 0.505], ["Ga", 0.3346, 0.0004, 0.5065], ["Ga", 0.1668, 0.1675, 0.5064], ["Ga", 0.3332, 0.5009, 0.5078], ["Ga", 0.4999, 0.8328, 0.5065], ["Ga", 0.5005, 0.3342, 0.5068], ["Ga", 0.6678, 0.6673, 0.5062], ["Ga", 0.8329, 0.0003, 0.5076], ["Ga", 0.6663, 0.1669, 0.5063], ["Ga", 0.8341, 0.5006, 0.5077], ["Ga", 0.0013, 0.8339, 0.5062], ["Ga", 0.0006, 0.3335, 0.5067], ["N", 0.0, 0.5, 0.4937], ["N", 0.1667, 0.8333, 0.4937], ["N", 0.0, 0.0, 0.4937], ["N", 0.1667, 0.3333, 0.4937], ["N", 0.3333, 0.6667, 0.4937], ["N", 0.3333, 0.1667, 0.4937], ["N", 0.5, 0.5, 0.4937], ["N", 0.6667, 0.8333, 0.4937], ["N", 0.5, 0.0, 0.4937], ["N", 0.6667, 0.3333, 0.4937], ["N", 0.8333, 0.6667, 0.4937], ["N", 0.8333, 0.1667, 0.4937], ["Ga", 0.0, 0.5, 0.4548], ["Ga", 0.1667, 0.8333, 0.4548], ["Ga", 0.0, 0.0, 0.4548], ["Ga", 0.1667, 0.3333, 0.4548], ["Ga", 0.3333, 0.6667, 0.4548], ["Ga", 0.3333, 0.1667, 0.4548], ["Ga", 0.5, 0.5, 0.4548], ["Ga", 0.6667, 0.8333, 0.4548], ["Ga", 0.5, 0.0, 0.4548], ["Ga", 0.6667, 0.3333, 0.4548], ["Ga", 0.8333, 0.6667, 0.4548], ["Ga", 0.8333, 0.1667, 0.4548], ["N", 0.1667, 0.6667, 0.4421], ["N", 0.3333, 1.0, 0.4421], ["N", 0.1667, 0.1667, 0.4421], ["N", 0.3333, 0.5, 0.4421], ["N", 0.5, 0.8333, 0.4421], ["N", 0.5, 0.3333, 0.4421], ["N", 0.6667, 0.6667, 0.4421], ["N", 0.8333, 1.0, 0.4421], ["N", 0.6667, 0.1667, 0.4421], ["N", 0.8333, 0.5, 0.4421], ["N", 0.0, 0.8333, 0.4421], ["N", 1.0, 0.3333, 0.4421], ["Ga", 0.1667, 0.6667, 0.4031], ["Ga", 0.3333, 1.0, 0.4031], ["Ga", 0.1667, 0.1667, 0.4031], ["Ga", 0.3333, 0.5, 0.4031], ["Ga", 0.5, 0.8333, 0.4031], ["Ga", 0.5, 0.3333, 0.4031], ["Ga", 0.6667, 0.6667, 0.4031], ["Ga", 0.8333, 1.0, 0.4031], ["Ga", 0.6667, 0.1667, 0.4031], ["Ga", 0.8333, 0.5, 0.4031], ["Ga", 0.0, 0.8333, 0.4031], ["Ga", 1.0, 0.3333, 0.4031], ["N", 0.0, 0.5, 0.3904], ["N", 0.1667, 0.8333, 0.3904], ["N", 0.0, 0.0, 0.3904], ["N", 0.1667, 0.3333, 0.3904], ["N", 0.3333, 0.6667, 0.3904], ["N", 0.3333, 0.1667, 0.3904], ["N", 0.5, 0.5, 0.3904], ["N", 0.6667, 0.8333, 0.3904], ["N", 0.5, 0.0, 0.3904], ["N", 0.6667, 0.3333, 0.3904], ["N", 0.8333, 0.6667, 0.3904], ["N", 0.8333, 0.1667, 0.3904], ["Ga", 0.0, 0.5, 0.3515], ["Ga", 0.1667, 0.8333, 0.3515], ["Ga", 0.0, 0.0, 0.3515], ["Ga", 0.1667, 0.3333, 0.3515], ["Ga", 0.3333, 0.6667, 0.3515], ["Ga", 0.3333, 0.1667, 0.3515], ["Ga", 0.5, 0.5, 0.3515], ["Ga", 0.6667, 0.8333, 0.3515], ["Ga", 0.5, 0.0, 0.3515], ["Ga", 0.6667, 0.3333, 0.3515], ["Ga", 0.8333, 0.6667, 0.3515], ["Ga", 0.8333, 0.1667, 0.3515], ["N", 0.1667, 0.6667, 0.3387], ["N", 0.3333, 1.0, 0.3387], ["N", 0.1667, 0.1667, 0.3387], ["N", 0.3333, 0.5, 0.3387], ["N", 0.5, 0.8333, 0.3387], ["N", 0.5, 0.3333, 0.3387], ["N", 0.6667, 0.6667, 0.3387], ["N", 0.8333, 1.0, 0.3387], ["N", 0.6667, 0.1667, 0.3387], ["N", 0.8333, 0.5, 0.3387], ["N", 0.0, 0.8333, 0.3387], ["N", 1.0, 0.3333, 0.3387], ["H", 0.3333, 1.0, 0.3185], ["H", 0.1667, 0.1667, 0.3185], ["H", 0.3333, 0.5, 0.3185], ["H", 0.5, 0.8333, 0.3185], ["H", 0.6667, 0.6667, 0.3185], ["H", 0.6667, 0.1667, 0.3185], ["H", 0.8333, 0.5, 0.3185], ["H", 0.0, 0.8333, 0.3185], ["H", 1.0, 0.3333, 0.3185], ["Ga", 0.9956, 0.4957, 0.0006], ["Ga", 0.1607, 0.8327, 0.0008], ["Ga", 0.9987, 0.0017, 0.0066], ["Ga", 0.1671, 0.335, 0.9992], ["Ga", 0.3358, 0.6671, 0.9998], ["Ga", 0.3352, 0.165, 0.9994], ["Ga", 0.4952, 0.4969, 0.9994], ["Ga", 0.6644, 0.8297, 0.9999], ["Ga", 0.4983, 0.9972, 0.9986], ["Ga", 0.6661, 0.3328, 0.0001], ["Ga", 0.8299, 0.6702, 0.0017], ["Ga", 0.8319, 0.1618, 0.9999], ["N", 0.1635, 0.6646, 0.0115], ["N", 0.3298, 0.9975, 0.012], ["N", 0.1687, 0.167, 0.0128], ["N", 0.3316, 0.5006, 0.0133], ["N", 0.5026, 0.8352, 0.0128], ["N", 0.4997, 0.3305, 0.0126], ["N", 0.6611, 0.6609, 0.0129], ["N", 0.8299, 0.9963, 0.0141], ["N", 0.6662, 0.1647, 0.0122], ["N", 0.834, 0.5042, 0.0126], ["N", 0.9963, 0.8334, 0.0147], ["N", 0.9995, 0.3319, 0.0122], ["Ga", 0.1667, 0.666, 0.0512], ["Ga", 0.3336, 0.0003, 0.0513], ["Ga", 0.1689, 0.1686, 0.0522], ["Ga", 0.3335, 0.5006, 0.0516], ["Ga", 0.5006, 0.8341, 0.0514], ["Ga", 0.5003, 0.3334, 0.0514], ["Ga", 0.6651, 0.6655, 0.0518], ["Ga", 0.8311, 0.9994, 0.0527], ["Ga", 0.6662, 0.1659, 0.0511], ["Ga", 0.8333, 0.5003, 0.0518], ["Ga", 0.9997, 0.8324, 0.0532], ["Ga", 0.0004, 0.333, 0.0514], ["N", 0.0, 0.5, 0.0644], ["N", 0.1667, 0.8333, 0.0644], ["N", 0.0, 0.0, 0.0644], ["N", 0.1667, 0.3333, 0.0644], ["N", 0.3333, 0.6667, 0.0644], ["N", 0.3333, 0.1667, 0.0644], ["N", 0.5, 0.5, 0.0644], ["N", 0.6667, 0.8333, 0.0644], ["N", 0.5, 0.0, 0.0644], ["N", 0.6667, 0.3333, 0.0644], ["N", 0.8333, 0.6667, 0.0644], ["N", 0.8333, 0.1667, 0.0644], ["Ga", 0.0, 0.5, 0.1033], ["Ga", 0.1667, 0.8333, 0.1033], ["Ga", 0.0, 0.0, 0.1033], ["Ga", 0.1667, 0.3333, 0.1033], ["Ga", 0.3333, 0.6667, 0.1033], ["Ga", 0.3333, 0.1667, 0.1033], ["Ga", 0.5, 0.5, 0.1033], ["Ga", 0.6667, 0.8333, 0.1033], ["Ga", 0.5, 0.0, 0.1033], ["Ga", 0.6667, 0.3333, 0.1033], ["Ga", 0.8333, 0.6667, 0.1033], ["Ga", 0.8333, 0.1667, 0.1033], ["N", 0.1667, 0.6667, 0.1161], ["N", 0.3333, 1.0, 0.1161], ["N", 0.1667, 0.1667, 0.1161], ["N", 0.3333, 0.5, 0.1161], ["N", 0.5, 0.8333, 0.1161], ["N", 0.5, 0.3333, 0.1161], ["N", 0.6667, 0.6667, 0.1161], ["N", 0.8333, 1.0, 0.1161], ["N", 0.6667, 0.1667, 0.1161], ["N", 0.8333, 0.5, 0.1161], ["N", 0.0, 0.8333, 0.1161], ["N", 1.0, 0.3333, 0.1161], ["Ga", 0.1667, 0.6667, 0.155], ["Ga", 0.3333, 1.0, 0.155], ["Ga", 0.1667, 0.1667, 0.155], ["Ga", 0.3333, 0.5, 0.155], ["Ga", 0.5, 0.8333, 0.155], ["Ga", 0.5, 0.3333, 0.155], ["Ga", 0.6667, 0.6667, 0.155], ["Ga", 0.8333, 1.0, 0.155], ["Ga", 0.6667, 0.1667, 0.155], ["Ga", 0.8333, 0.5, 0.155], ["Ga", 0.0, 0.8333, 0.155], ["Ga", 1.0, 0.3333, 0.155], ["N", 0.0, 0.5, 0.1677], ["N", 0.1667, 0.8333, 0.1677], ["N", 0.0, 0.0, 0.1677], ["N", 0.1667, 0.3333, 0.1677], ["N", 0.3333, 0.6667, 0.1677], ["N", 0.3333, 0.1667, 0.1677], ["N", 0.5, 0.5, 0.1677], ["N", 0.6667, 0.8333, 0.1677], ["N", 0.5, 0.0, 0.1677], ["N", 0.6667, 0.3333, 0.1677], ["N", 0.8333, 0.6667, 0.1677], ["N", 0.8333, 0.1667, 0.1677], ["Ga", 0.0, 0.5, 0.2067], ["Ga", 0.1667, 0.8333, 0.2067], ["Ga", 0.0, 0.0, 0.2067], ["Ga", 0.1667, 0.3333, 0.2067], ["Ga", 0.3333, 0.6667, 0.2067], ["Ga", 0.3333, 0.1667, 0.2067], ["Ga", 0.5, 0.5, 0.2067], ["Ga", 0.6667, 0.8333, 0.2067], ["Ga", 0.5, 0.0, 0.2067], ["Ga", 0.6667, 0.3333, 0.2067], ["Ga", 0.8333, 0.6667, 0.2067], ["Ga", 0.8333, 0.1667, 0.2067], ["N", 0.1667, 0.6667, 0.2194], ["N", 0.3333, 1.0, 0.2194], ["N", 0.1667, 0.1667, 0.2194], ["N", 0.3333, 0.5, 0.2194], ["N", 0.5, 0.8333, 0.2194], ["N", 0.5, 0.3333, 0.2194], ["N", 0.6667, 0.6667, 0.2194], ["N", 0.8333, 1.0, 0.2194], ["N", 0.6667, 0.1667, 0.2194], ["N", 0.8333, 0.5, 0.2194], ["N", 0.0, 0.8333, 0.2194], ["N", 1.0, 0.3333, 0.2194], ["H", 0.3333, 1.0, 0.2397], ["H", 0.1667, 0.1667, 0.2397], ["H", 0.3333, 0.5, 0.2397], ["H", 0.5, 0.8333, 0.2397], ["H", 0.6667, 0.6667, 0.2397], ["H", 0.6667, 0.1667, 0.2397], ["H", 0.8333, 0.5, 0.2397], ["H", 0.0, 0.8333, 0.2397], ["H", 1.0, 0.3333, 0.2397], ["O", 0.1119, 0.8246, 0.9656], ["B", 0.7647, 0.0985, 0.7638], ["B", 0.5286, 0.9416, 0.7407], ["B", 0.6175, 0.6609, 0.6043], ["O", 0.5075, 0.3012, 0.8373], ["O", 0.3951, 0.1025, 0.6436], ["O", 0.3396, 0.0527, 0.8379], ["B", 0.941, 0.3709, 0.7695], ["B", 0.4577, 0.4167, 0.6469], ["O", 0.0645, 0.5306, 0.6935], ["O", 0.2447, 0.4819, 0.6833], ["O", 0.9905, 0.7806, 0.8442], ["O", 0.4721, 0.3883, 0.7733], ["O", 0.9246, 0.8091, 0.7077], ["B", 0.0167, 0.8003, 0.7257], ["B", 0.3378, 0.1604, 0.9351], ["B", 0.5282, 0.7214, 0.75], ["O", 0.8604, 0.1321, 0.9658], ["O", 0.3703, 0.703, 0.9651], ["B", 0.8155, 0.5143, 0.8254], ["B", 0.3318, 0.342, 0.9607], ["O", 0.3378, 0.8353, 0.9314], ["B", 0.7624, 0.805, 0.644], ["O", 0.1066, 0.1405, 0.6458], ["O", 0.8019, 0.1205, 0.6671], ["O", 0.8266, 0.0706, 0.92], ["O", 0.6815, 0.605, 0.7667], ["O", 0.877, 0.9566, 0.8864], ["B", 0.5617, 0.0182, 0.6183], ["B", 0.3584, 0.2696, 0.7638], ["O", 0.2685, 0.2176, 0.8268], ["B", 0.9032, 0.9782, 0.7578], ["Ga", 0.4778, 0.2407, 0.6199], ["B", 0.8667, 0.7485, 0.8314], ["O", 0.9733, 0.6439, 0.9354], ["B", 0.9895, 0.7428, 0.9534], ["B", 0.3096, 0.5031, 0.6595], ["O", 0.0097, 0.2996, 0.6857], ["O", 0.4699, 0.9361, 0.6372], ["O", 0.7797, 0.7382, 0.6697], ["O", 0.4576, 0.4573, 0.9642], ["O", 0.8337, 0.2672, 0.5896], ["O", 0.7106, 0.8943, 0.6495], ["O", 0.46, 0.5906, 0.7613], ["B", 0.7206, 0.2404, 0.6045], ["O", 0.4658, 0.9627, 0.7189], ["O", 0.0576, 0.4388, 0.7858], ["B", 0.7988, 0.8119, 0.9524], ["O", 0.0931, 0.7261, 0.6705], ["O", 0.8789, 0.7439, 0.5926], ["O", 0.9174, 0.4489, 0.7509], ["B", 0.1402, 0.1277, 0.6696], ["B", 0.0458, 0.6965, 0.8383], ["B", 0.9201, 0.2476, 0.6646], ["B", 0.7872, 0.992, 0.6684], ["O", 0.1353, 0.2955, 0.5957], ["O", 0.0902, 0.6591, 0.7714], ["B", 0.8324, 0.1526, 0.9404], ["O", 0.8538, 0.8604, 0.8246], ["O", 0.853, 0.2322, 0.7716], ["B", 0.5367, 0.5254, 0.7668], ["O", 0.7717, 0.612, 0.8255], ["B", 0.975, 0.9899, 0.8259], ["O", 0.6596, 0.7676, 0.7393], ["B", 0.2976, 0.7152, 0.9449], ["O", 0.7003, 0.3465, 0.9645], ["O", 0.4838, 0.0144, 0.9634], ["O", 0.2042, 0.3271, 0.9642], ["O", 0.0362, 0.9958, 0.5945], ["O", 0.1266, 0.7211, 0.625], ["O", 0.3306, 0.2428, 0.7377], ["B", 0.0336, 0.6711, 0.6466], ["O", 0.6378, 0.3, 0.5961], ["O", 0.4736, 0.8065, 0.7497], ["O", 0.6385, 0.0587, 0.7515], ["O", 0.6707, 0.6729, 0.6299], ["O", 0.696, 0.8167, 0.9649], ["O", 0.3965, 0.8944, 0.8161], ["B", 0.9938, 0.5923, 0.7517], ["O", 0.0143, 0.0695, 0.8485], ["O", 0.6295, 0.7777, 0.5932], ["O", 0.5549, 0.9887, 0.5919], ["O", 0.863, 0.8748, 0.9297], ["B", 0.9345, 0.8669, 0.6064], ["O", 0.0874, 0.5337, 0.5946], ["O", 0.366, 0.3223, 0.6292], ["O", 0.7342, 0.3766, 0.8203], ["B", 0.0381, 0.5708, 0.9432], ["O", 0.0609, 0.0417, 0.8045], ["Ga", 0.7406, 0.5734, 0.6516], ["O", 0.3658, 0.9491, 0.6777], ["B", 0.3961, 0.9672, 0.9422], ["O", 0.1719, 0.117, 0.6926], ["B", 0.3649, 0.1935, 0.843], ["B", 0.2012, 0.1452, 0.8048], ["B", 0.1407, 0.6734, 0.6902], ["B", 0.1068, 0.4384, 0.688], ["O", 0.8092, 0.2622, 0.9345], ["B", 0.5975, 0.2726, 0.8246], ["B", 0.7419, 0.7362, 0.7556], ["O", 0.1416, 0.91, 0.7313], ["Ga", 0.1893, 0.1759, 0.6126], ["B", 0.1584, 0.677, 0.6028], ["O", 0.8012, 0.9992, 0.7687], ["O", 0.3365, 0.2068, 0.9621], ["O", 0.3117, 0.2344, 0.9176], ["O", 0.4383, 0.508, 0.661], ["O", 0.1667, 0.5972, 0.9392], ["O", 0.3413, 0.2088, 0.8716], ["O", 0.356, 0.0521, 0.9298], ["B", 0.4126, 0.9972, 0.6533], ["O", 0.876, 0.8388, 0.7602], ["O", 0.9699, 0.6633, 0.7323], ["B", 0.0025, 0.0483, 0.8746], ["O", 0.2666, 0.1648, 0.7808], ["Ga", 0.0925, 0.4034, 0.6196], ["O", 0.9463, 0.319, 0.6411], ["O", 0.8988, 0.8758, 0.6314], ["O", 0.5799, 0.4073, 0.6483], ["O", 0.957, 0.5619, 0.83], ["O", 0.2583, 0.5168, 0.6358], ["O", 0.0119, 0.0794, 0.7446], ["B", 0.255, 0.1864, 0.8909], ["B", 0.2762, 0.7696, 0.8195], ["O", 0.2422, 0.656, 0.8036], ["O", 0.5546, 0.53, 0.5934], ["B", 0.4299, 0.0281, 0.8241], ["Ga", 0.1659, 0.0855, 0.731], ["O", 0.2596, 0.771, 0.5852], ["O", 0.5603, 0.1379, 0.8168], ["O", 0.8974, 0.5798, 0.6415], ["O", 0.3255, 0.1565, 0.5934], ["B", 0.8563, 0.8372, 0.69], ["B", 0.3622, 0.8874, 0.7013], ["B", 0.855, 0.9692, 0.9123], ["O", 0.9529, 0.4593, 0.9616], ["B", 0.1302, 0.5826, 0.7874], ["O", 0.1113, 0.12, 0.8922], ["O", 0.8628, 0.7347, 0.9641], ["O", 0.1862, 0.7542, 0.84], ["B", 0.8099, 0.3507, 0.9529], ["O", 0.8567, 0.9611, 0.6878], ["O", 0.2552, 0.7518, 0.7054], ["O", 0.6649, 0.1532, 0.6256]]}, "definitions": "The barrier for holes is the channel's valence edge less the insulator's, and that for electrons is the insulator's conduction edge less the channel's. By our own rule, the glass's valence edge passes over one filled level for every 20 anions, which in oxides usually puts it 0.2 to 0.7 eV under the highest, and with nitrogen can put it further. Its conduction edge passes over up to as many empty levels that are spread over fewer than ten atoms.", "run_times": ["r²SCAN and HSE06 on the channel's crystal (4 atoms): 11 s on 16 vCPUs (Intel Xeon).", "melt, quench and vibrations of the glass with PET-MAD, 6 runs (130 atoms): 2,469 to 3,295 s each on 4 vCPUs (AMD EPYC).", "r²SCAN relaxation of the glass in the DFT code, 6 runs (130 atoms): 175 to 1,091 s each on 16 vCPUs (AMD EPYC, Intel Xeon).", "levels of the glass in the DFT code, once with HSE06 and twice with dielectric-dependent PBE0, 6 runs (130 atoms): 273 to 951 s each on 16 vCPUs (AMD EPYC, Intel Xeon).", "melt and quench of the insulator on the channel with PET-MAD, 10 runs (312 atoms): 1,441 to 2,166 s each on 16 vCPUs (AMD EPYC).", "r²SCAN relaxation of the stack in the DFT code, 10 runs (402 atoms): 450 to 1,571 s each on 16 vCPUs (AMD EPYC, Intel Xeon)."]}